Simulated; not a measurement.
{"formula": "ZrCrSi", "space_group": "Pnma", "property": "magnetocrystalline anisotropy and orbital moments", "method": {"name": "r²SCAN with spin–orbit coupling, in the projected form, by second variation, summed by tetrahedra, without the spins' canting", "program": "dft", "known_error": "On 20 ferromagnetic metals in our tests, given their measured structures and orders, it had the measured easy direction for 16 and the anisotropy constant within a factor of two for 10, but another order can reverse its sign. r²SCAN has no unique form for spins that can tilt. On 60 random magnets with small cells, in the DFT code but with smearing, older PAW data and coarser k-meshes, the spin–orbit part in its multicollinear form, which we trust less, differed from the projected form's by a median of 21%, and had the other sign for 6."}, "notes": ["In the calculated order, spins are opposed in all of the Cr–Cr pairs at 2.72 Å and in none at 3.70 Å. The real crystal's pattern can be another.", "The anisotropy is for 0 K, and includes the dipolar energy. We haven't tested the orbital moments against measurements.", "The remaining notes are on the crystal's structure and ground state.", "A real form can lie above another if it is made at high pressure or temperature. DFT can also misrank two forms, as r²SCAN puts rutile above anatase, and hcp Co above bcc.", "r²SCAN puts the magnetic metals Cr, Fe and Co too low in energy beside many of their compounds, so one that has been made can seem unstable, most of all where that element is among its competing phases.", "r²SCAN can give a metal moments that are too large, or that the real one lacks, and can choose the wrong order.", "r²SCAN's large moments on Cr made several metals' volumes over 5% too large in our tests."], "caution": "The crystal's structure or ground state is in some doubt; see the notes after the results.", "structure": {"cell": {"a": 6.721, "b": 3.7, "c": 7.93}, "sites": [["Zr", "4c", 0.0324, 0.25, 0.1709], ["Cr", "4c", 0.1309, 0.25, 0.5586], ["Si", "4c", 0.2632, 0.25, 0.8643]], "relaxed_in": "r²SCAN", "starting_structure": "a calculated one from the Materials Project"}, "values": {"anisotropy_constant_MJ_per_m3": 0.024, "anisotropy_energy_meV_per_magnetic_atom": 0.0074, "easy_axis": "c", "hard_axis": "b", "direction_is_clear_of_the_k_point_error": false, "orbital_moments_μB": {"spins along c": {"Zr": -0.007, "Cr": -0.017}, "spins along a": {"Zr": -0.003, "Cr": -0.017}}}, "ground_state": {"method": "r²SCAN", "program": "dft", "energy_above_hull_meV_per_atom": 25, "magnetic_order": "antiferromagnetic"}, "notes_on_the_results": {"notes": ["Spin–orbit coupling is added to the collinear state by second variation. In r²SCAN the spin moments within atomic spheres are Zr ±0.17, Cr ±2.72 μB.", "The easiest direction comes out as c. Spins along a cost 0.0074 meV per magnetic atom more, and along b, the hardest, 0.0574. The barrier between the first two is K = 0.0240 MJ/m³, to within about 0.0193 from the k-points and how they are summed. K is too near its error, so which direction is easier isn't settled.", "In meV per magnetic atom, the energy along a less that along c is made of −0.0075 from spin–orbit coupling in second variation with smearing, +0.0008 from removing the smearing and +0.0142 from the dipolar fields between the atoms (without a sample's shape). Half the change in each element's spin–orbit energy is Zr +0.0055, Cr −0.0158, Si +0.0023. That splits what two elements cause together equally between them, and would add up to the first part if second order were exact.", "Orbital moments are means over a site's atoms, projected on orthogonalised (Löwdin) atomic orbitals, in second variation, and positive where parallel to the atom's spin.", "The dipolar part is summed over the spin density of the run without spin–orbit coupling. It leaves out each atom's field on itself, taking an atom to be all the points that lie nearest to it. With touching spheres as the atoms, it would be +0.0138 meV per magnetic atom, in place of +0.0142.", "In its projected form, r²SCAN sees the spin density only along the direction that is being tested, so a tilt of the spins away from that direction has no exchange field. Symmetry lets the spins cant when they lie along some of these directions. The projected form leaves out the energy of that canting, which can exceed the whole anisotropy, and reverse its sign.", "The finest k-mesh has 6,750 points. The directions' energies are summed on it by tetrahedra, which have no smearing but converge more slowly with the k-mesh. The density, the spin and orbital moments and the elements' shares have a Gaussian smearing of 0.1 eV. The PAW data and the cutoff, of 528 eV, are the defaults of the DFT code.", "The remaining notes are on the crystal's structure and ground state.", "The crystal lies 25 meV per atom above another structure of this formula, one built by analogy with a form of ZrVSi, in space group P4/nmm."]}, "run_times": {"this_property": ["r²SCAN single point (12 atoms, 250 k-points, spin-polarised): 58 s on 4 vCPUs (Intel Xeon).", "NumPy and SciPy, dipolar sum over the spin density: 8 s on 4 vCPUs (Intel Xeon).", "r²SCAN single point with force-theorem magnetic anisotropy, continued from the converged state, 2 runs (12 atoms, 250 k-points, spin-polarised): 10 min (2,000-point k-mesh for the non-self-consistent bands) and 22 min (6,750-point k-mesh for the non-self-consistent bands) on 4 vCPUs (Intel Xeon).", "Together these used 2.2 vCPU-hours."]}}